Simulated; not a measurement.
{"formula": "MnFeGa", "space_group": "Pnma", "property": "electric field gradients and quadrupole couplings", "method": {"name": "r²SCAN", "program": "dft", "known_error": "In our tests on 74 crystals, none a known magnet or with a U, 83 quadrupole couplings lay typically 10% from the measured ones, but small ones can be far off, and in four salts with nearly degenerate d orbitals Fe's Mössbauer splittings were mostly 1.6 to 3 times too large."}, "notes": ["The gradients are for atoms at rest. Vzz is the tensor's principal value of largest size. A coupling is the size of eQVzz/h, for the isotope's tabulated quadrupole moment Q (Stone, IAEA, INDC(NDS)-0833, 2021).", "The gradients are those of the magnetic state, whose order, uneven filling of the orbitals or slight distortion can give a site a gradient or an asymmetry that the structure's symmetry forbids. Where it makes a site's atoms differ, the largest is given. An NQR line leaves out the hyperfine field of that order, which would split it.", "The remaining notes are on the crystal's structure and ground state.", "r²SCAN puts the magnetic metals Cr, Fe and Co too low in energy beside many of their compounds, so one that has been made can seem unstable, most of all where that element is among its competing phases.", "r²SCAN can give a metal moments that are too large, or that the real one lacks, and can choose the wrong order.", "r²SCAN's large moments on Mn made several metals' volumes over 5% too large in our tests."], "caution": "Some of these results are doubtful; see the notes after them.", "values": {"sites": {"Mn": {"Vzz_1e21_V_per_m2": -1.18, "asymmetry": 0.77, "isotope": "55Mn", "quadrupole_coupling_size_MHz": 9.39, "highest_NQR_line_MHz": 2.58}, "Fe": {"Vzz_1e21_V_per_m2": 5.31, "asymmetry": 0.22}, "Ga": {"Vzz_1e21_V_per_m2": 4.77, "asymmetry": 0.38, "Vzz_axis": "at 70° to its shortest bond (to Fe)", "isotope": "69Ga", "quadrupole_coupling_size_MHz": 19.7, "highest_NQR_line_MHz": 10.1}}}, "structure": {"cell": {"a": 5.172, "b": 4.162, "c": 7.314}, "sites": [["Mn", "4c", 0.0086, 0.25, 0.2395], ["Fe", "4c", 0.2076, 0.25, 0.9153], ["Ga", "4c", 0.22, 0.25, 0.5833]], "relaxed_in": "r²SCAN", "starting_structure": "a calculated one from the Alexandria database"}, "ground_state": {"method": "r²SCAN", "program": "dft", "energy_above_hull_meV_per_atom": 68, "magnetic_order": "antiferromagnetic"}, "notes_on_the_results": {"notes": ["By Löwdin's projections, Ga's p orbital along the axis of Vzz holds 0.87 electrons, and the two across it 0.99 each on average. These counts move charge from anions to cations, so they compare only between sites with like neighbours, and to about 0.03 electron. In our tests an imbalance of under 0.2 electron followed the gradient poorly.", "At Mn and Fe, a coarser mesh of k-points may change the gradient by up to a quarter, or by 0.04 × 10²¹ V/m² where it is small.", "The remaining notes are on the crystal's structure and ground state.", "Another structure of this formula, one from OQMD in space group Pnma too but with its atoms arranged differently, lies 55 meV per atom below the crystal."]}, "run_times": {"this_property": ["r²SCAN single point with electric field gradients, 2 runs (12 atoms, spin-polarised): 51 s (560 k-points) and 66 s (1,188 k-points) on 16 vCPUs (AMD EPYC).", "r²SCAN single point (12 atoms, 560 k-points, spin-polarised): 1.7 min on 16 vCPUs (Intel Xeon).", "Together these used 58 vCPU-minutes."]}}